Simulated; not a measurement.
{"formula": "BaSrHgAs2", "space_group": "Cmc2_1", "property": "relaxed structure and formation energy", "method": {"name": "r²SCAN+rVV10", "program": "our DFT code"}, "notes": ["A learned potential took the relaxation's first steps, and DFT finished it. No distortion of lower symmetry was looked for, except any that an order of spins or orbitals brings, so the crystal may be unstable against one.", "The values with spin–orbit coupling rest on a further run, with no atom moved. All the others leave it out. In our tests on six compounds, our DFT code and VASP differed by 0.01 eV per atom on average in the coupling's effect on the formation energy.", "The hull is built from a list of measured and predicted phases of these elements, in the same method. Most of those were relaxed by a learned potential and then loosely by DFT, which in a few left the potential's cell as it was.", "A label such as As1 counts that element's sites, in the structure's order.", "Our list of phases has no other structure of this formula, so none was compared."], "caution": "Some of these results are doubtful; see the notes after them.", "structure": {"cell": {"a": 4.526, "b": 17.582, "c": 7.513}, "sites": [["Ba", "4a", 0, 0.2019, 0], ["Sr", "4a", 0, 0.0282, 0.3305], ["Hg", "4a", 0, 0.4045, 0.1702], ["As", "4a", 0, 0.1694, 0.568], ["As", "4a", 0, 0.4391, 0.5412]], "relaxed_in": "r²SCAN+rVV10", "before_relaxation": {"source": "a guess, made by putting other elements into another crystal's structure, and relaxing or resizing it with learned potentials", "space_group": "Cmc2_1", "cell": {"a": 4.551, "b": 17.728, "c": 7.576}, "sites": [["Ba", "4a", 0, 0.202, 0], ["Sr", "4a", 0, 0.0272, 0.3272], ["Hg", "4a", 0, 0.4051, 0.1656], ["As", "4a", 0, 0.1687, 0.567], ["As", "4a", 0, 0.4387, 0.5361]]}}, "values": {"formation_energy_eV_per_atom": -1.109, "energy_above_hull_meV_per_atom": 0, "cohesive_energy_eV_per_atom": 3.32, "band_gap_eV": 0.43, "gap_is_direct": true, "least_direct_gap_eV": 0.43, "density_g_per_cm3": 6.39, "volume_Å3_per_atom": 29.89, "magnetic_order": "none", "formation_energy_with_spin_orbit_eV_per_atom": -1.123, "band_gap_with_spin_orbit_eV": 0.4, "least_direct_gap_with_spin_orbit_eV": 0.4, "dimensions_of_bonding": 3, "is_polar": true, "nearest_neighbours_Å": {"Hg–As": 2.72, "Sr–As": 3.06, "Ba–As": 3.24}, "neighbours": {"Ba": "5 As (2 at 3.24, 1 at 3.30 and 2 at 3.37 Å) [BaAs₅ square pyramid]", "Sr": "5 As (1 at 3.06, 2 at 3.18 and 2 at 3.19 Å) and 2 Hg at 3.36 Å [1 more As at 3.99 Å]", "Hg": "4 As (2 at 2.72, 1 at 2.85 and 1 at 2.92 Å) and 2 Sr at 3.36 Å [HgAs₄ tetrahedron, angles 97 to 113°]", "As1": "2 Hg at 2.72 Å (113° apart), 1 Sr at 3.06 Å and 3 Ba (2 at 3.24 and 1 at 3.30 Å)", "As2": "2 Hg at 2.85 and 2.92 Å, 4 Sr (2 at 3.18 and 2 at 3.19 Å) and 2 Ba at 3.37 Å"}, "shortest_distances_of_other_pairs_Å": {"Ba–Hg": 3.78, "Sr–Sr": 3.88, "Ba–Sr": 3.94}, "lowest_mixture_of_other_formulas": [{"formula": "Ba2HgAs2", "space_group": "Cmc2_1", "share_of_atoms": 0.5, "formation_energy_eV_per_atom": -1.093, "structure_is_by_analogy": true}, {"formula": "Sr2HgAs2", "space_group": "Cmc2_1", "share_of_atoms": 0.5, "formation_energy_eV_per_atom": -1.073, "structure_is_by_analogy": true}], "energy_above_that_mixture_meV_per_atom": -26}, "notes_on_the_results": {"notes": ["With a gap as narrow as this crystal's, r²SCAN+rVV10 can put the wrong valley lowest, as it does in Ge.", "Through its 5 As, Ba shares edges with 2 Ba, 2 Sr and 3 Hg, and corners with 4 Ba (Ba–As–Ba 92°), 7 Sr and 4 Hg. Through its 5 As, Sr shares edges with 2 Ba, 4 Sr and 4 Hg, and corners with 7 Ba, 4 Sr (Sr–As–Sr 139°) and 2 Hg. Through its 4 As, Hg shares edges with 3 Ba and 4 Sr, and corners with 4 Ba, 2 Sr and 4 Hg (Hg–As–Hg 113 to 122°).", "The formation energy is relative to bcc Ba, fcc Sr (ferromagnetic in r²SCAN+rVV10, unlike the real metal; the moments lower that metal by about 8 meV per Sr atom), solid Hg and grey As.", "The relaxed crystal is itself among the listed phases, one built by analogy with a form of BaSrCdAs₂.", "No moments survive from a start with parallel spins.", "The band gap is direct, at Γ.", "Spin–orbit coupling changes the gap by at most a third, and on average narrows the direct gaps by under a third of the least one, so the bands are taken not to be inverted by it.", "In r²SCAN+rVV10, a gap as narrow as this crystal's is often half the real one, or less."], "on_the_method": {"known_error": "On compounds with a large volume per atom in our tests, it missed measured formation enthalpies by 0.06 eV per atom and volumes by 1.7% on average. Its competing phases and elements may have used any of our builds. Put on one zero, their energies agreed within 0.13 meV per atom in nine of ten, but about one magnetic run in fifty ended in another state."}}, "run_times": {"relaxation_and_ground_state": ["The learned potential PET-MAD, first guess at the structure, which DFT may not use (10 atoms): 14 s on 4 vCPUs (AMD EPYC).", "Our DFT code, r²SCAN+rVV10 single point, 4 runs (10 atoms): from 15 s (36 k-points, spin-polarised) to 44 s (192 k-points) on 4 vCPUs, summing to 99 s.", "Our DFT code, r²SCAN+rVV10 relaxation (10 atoms, 60 k-points, 6 steps): 14 s on 16 vCPUs (AMD EPYC).", "Our DFT code, r²SCAN+rVV10 single point with band energies (10 atoms, 80 k-points, bands at 102 k-points): 13 s on 16 vCPUs (AMD EPYC).", "Our DFT code, r²SCAN+rVV10 single point with band energies (10 atoms, 80 k-points, bands at 9 k-points): 31 s on 4 vCPUs (Intel Xeon).", "Our DFT code, r²SCAN+rVV10+SOC single point with band energies, 2 runs (10 atoms, 48 k-points): 22 s (bands at 10 k-points) and 25 s (with a search for the band edges over many further k-points) on 16 vCPUs (Intel Xeon).", "Together these used 29 vCPU-minutes."]}}